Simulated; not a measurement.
{"formula": "Pb4SnPoS4", "space_group": "R3m", "property": "effective masses", "method": {"name": "r²SCAN+rVV10 without spin–orbit coupling or phonons, as the bare bands' conductivity masses, averaged over each edge's carriers at 300 K", "program": "The DFT code and BoltzTraP2 26.3.1", "known_error": "In our tests on two lead chalcogenides, of whose gaps spin–orbit coupling takes much, masses without it were about four times the measured ones or more."}, "notes": ["A carrier's mass is the harmonic mean over directions.", "The distance to the next band is the least at one k-point, among the states within 0.1 eV of the edge.", "Coordinates of k are in the reciprocal axes of the conventional cell.", "The remaining notes are on the crystal's structure and ground state.", "Nearly all the compounds of Po from which the hull is built are copies of like elements' compounds, so a missing competing phase is likelier than usual.", "Without spin–orbit coupling, the gap in r²SCAN+rVV10 of a compound of Pb, Bi or Po can be far wider than the real one, as it is in PbTe and Bi₂Te₃.", "With spin–orbit coupling a gap in r²SCAN+rVV10 is usually too narrow, so it needn't be nearer the real one than the gap without."], "caution": "Some of these results are doubtful; see the notes after them.", "structure": {"cell": {"a": 4.279, "c": 52.235}, "sites": [["Pb", "3a", 0, 0, 0], ["Pb", "3a", 0, 0, 0.1921], ["Pb", "3a", 0, 0, 0.3972], ["Pb", "3a", 0, 0, 0.7947], ["Sn", "3a", 0, 0, 0.5871], ["Po", "3a", 0, 0, 0.2921], ["S", "3a", 0, 0, 0.0956], ["S", "3a", 0, 0, 0.4932], ["S", "3a", 0, 0, 0.698], ["S", "3a", 0, 0, 0.8907]], "relaxed_in": "r²SCAN+rVV10", "starting_structure": "a guess, made by putting other elements into another crystal's structure, with its cell estimated from like compounds, by learned potentials and a fit to DFT's volumes"}, "values": {"electron_mass_mₑ": 0.15, "electron_density_of_states_mass_mₑ": 0.35, "effective_density_of_conduction_states_at_300_K_per_cm3": 5.1e+18, "conduction_bottom_at": "zone-boundary point k = (0.5, 0, 0.5)", "distance_to_the_next_conduction_band_eV": 1.1, "hole_mass_mₑ": 0.15, "hole_masses_by_direction_mₑ": {"in the ab plane": 0.16, "along c": 0.14}, "hole_density_of_states_mass_mₑ": 0.34, "effective_density_of_valence_states_at_300_K_per_cm3": 5e+18, "valence_top_at": "zone-boundary point k = (0.5, 0, 0.5)", "distance_to_the_next_valence_band_eV": 0.44}, "ground_state": {"method": "r²SCAN+rVV10", "program": "dft", "energy_above_hull_meV_per_atom": 37, "magnetic_order": "none"}, "notes_on_the_results": {"notes": ["Spin–orbit coupling, which is left out, takes much of HSE06's gap, so the real masses may be far from these, and even several times lighter.", "HSE06 puts the conduction bottom at zone-boundary point k = (0, 0, 1.5), so the electrons' masses may differ from these.", "HSE06 puts the valence top at zone-boundary point k = (0, 0, 1.5), so the holes' masses may differ from these.", "With spin–orbit coupling HSE06 leaves little or no gap, so the real crystal may be a semimetal without these band edges."]}, "run_times": {"this_property": ["r²SCAN+rVV10 single point with band energies (10 atoms, 100 k-points, bands at 28 k-points): 62 s on 4 vCPUs (Intel Xeon).", "r²SCAN+rVV10 single point with band energies, 5 runs (10 atoms, 100 k-points): from 36 s (bands at 256 k-points) to 82 s (bands at 320 k-points) on 16 vCPUs, summing to 4.3 min.", "BoltzTraP2, band interpolation and Boltzmann transport (10 atoms, 2 bands, 622 irreducible k-points): 10 s on 4 vCPUs (AMD EPYC).", "Together these used 74 vCPU-minutes."]}}